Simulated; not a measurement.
{"formula": "Ba8SrSb6", "space_group": "R-3", "property": "refractive index and optical absorption", "method": {"name": "r²SCAN+rVV10 by independent particles, moved to HSE06's gap, without excitons, local fields, phonons or spin–orbit coupling", "program": "dft", "known_error": "In our tests on 54 crystals with direct gaps over 1.2 eV, it missed the refractive index measured below the gap by 3% on average, while Abbe numbers were about a quarter too high, and absorption near the edge was often only half the measured."}, "notes": ["If p, d or f levels of Sb form a band edge, spin–orbit coupling mixes them, which can brighten a weak or forbidden transition, though not one that parity forbids, and can shrink the spread between polarisations.", "Coordinates of k are in the reciprocal axes of the conventional cell."], "caution": "Some of these results are doubtful; see the notes after them.", "values": {"refractive_index_at_long_wavelengths": 2.95, "electronic_permittivity": 8.72, "refractive_index_at_589_nm": 3.26, "refractive_index_at_589_nm_by_polarisation": {"across c": 3.27, "along c": 3.24}, "birefringence_at_long_wavelengths": 0.116, "birefringence_at_589_nm": 0.029, "abbe_number": null, "onset_of_direct_absorption_at_1_per_μm_eV": 1.23, "onset_above_band_gap_eV": 0.58, "onset_of_direct_absorption_at_10_per_μm_eV": 1.62, "direct_absorption_at_589_nm_per_μm": 15, "efficiency_of_an_ideal_solar_cell_0.5_μm_thick_by_direct_absorption_percent": 13.6}, "structure": {"cell": {"a": 10.132, "c": 21.972}, "sites": [["Ba", "6c", 0, 0, 0.3337], ["Ba", "18f", 0.0012, 0.3323, 0.2324], ["Sr", "3a", 0, 0, 0], ["Sb", "18f", 0.0009, 0.3292, 0.0699]], "relaxed_in": "r²SCAN+rVV10", "starting_structure": "a calculated one from the Alexandria database"}, "ground_state": {"method": "r²SCAN+rVV10", "program": "dft", "energy_above_hull_meV_per_atom": 35, "magnetic_order": "none"}, "notes_on_the_results": {"notes": ["Every transition is moved up by 0.31 eV, which makes the least direct gap 1.11 eV, as in HSE06. The band gap in HSE06 is 0.65 eV, and without phonons nothing is absorbed between the two.", "The transition across r²SCAN+rVV10's least direct gap, at a point near k = (0, 0, 1.01), is weak: its Kane energy 2|p|²/m is 0.36 eV, as a mean over polarisations (0.00 across c and 1.1 along c). The first transition at that point whose mean Kane energy is 1 eV or more lies 1.20 eV higher.", "Some polarisation reaches 1 per μm at 1.12 eV, and at 1.31 eV all of them do, a spread of 0.19 eV. By axis, it is first reached at 1.31 eV across c and 1.12 eV along c.", "Up to 8 eV, the mean ε₂, smoothed, has peaks of 9.8 at 3.1 eV and 9.6 at 4.2 eV.", "Light of 589 nm lies above the direct gap, so the index there is the real part of a complex one, which we haven't tested and which can change fast with the wavelength. The mean index rises by 0.2354 from 656 to 486 nm, for an Abbe number of 9.6, which doesn't count, since the crystal absorbs at or near those wavelengths.", "Sunlight (AM1.5G) offers 61.1 mA/cm² above the band gap of 0.65 eV, of which a film 500 nm thick on a mirror, with no reflection at its front, absorbs 40.2 by direct transitions. With only the radiative loss of a perfect absorber with that gap, a film's efficiency would be 13.6%. With so indirect a gap a real film also absorbs with a phonon's help, as silicon does, and could be far more efficient.", "Spin–orbit coupling, which is left out, narrows the least direct gap by 0.06 eV, and may move the onsets by as much.", "The onsets share the error of HSE06's gap. In our tests on 27 semiconductors to which it gave under 1 eV, HSE06 missed the measured gap by 0.2 eV on average.", "The remaining notes are on the crystal's structure and ground state.", "In r²SCAN+rVV10, a gap as narrow as this crystal's is often half the real one, or less."]}, "run_times": {"this_property": ["HSE06 single point with band energies (15 atoms, 3×3×3 k-mesh, bands at 3 k-points): 31 s on 32 vCPUs (AMD EPYC).", "r²SCAN+rVV10 single point with independent-particle optics, 2 runs (15 atoms, 4×4×4 k-mesh): 26 s (1 k-point for the optics, 73 empty bands) and 7.5 min (152 empty bands) on 16 vCPUs (AMD EPYC).", "Together these used 2.4 vCPU-hours."]}}